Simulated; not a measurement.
{"formula": "La3Rh3Bi4", "space_group": "I-43d", "property": "plasma frequency and Fermi velocity", "method": {"name": "r²SCAN+rVV10", "program": "The DFT code and BoltzTraP2 26.3.1", "known_error": "In our tests on 28 metals, its plasma frequencies missed the measured ones by 13% in the median and were mostly too high, most of all in the magnets Fe and FeSn, at 1.7 and 2.6 times the measured."}, "notes": ["BoltzTraP2 interpolated the bands from 56 irreducible k-points. The sums over the Fermi surface are at 300 K, without spin–orbit coupling. The plasma frequency is Drude's, unscreened. All electrons are taken to have one mean free path λ, which isn't calculated. Correlations that make electrons heavier are left out."], "values": {"plasma_frequency_eV": 0.9, "rms_fermi_velocity_1e5_m_per_s": 1.24, "resistivity_times_mean_free_path_1e-16_ohm_m2": 81.6}, "structure": {"cell": {"a": 10.079}, "sites": [["La", "12a", 0.375, 0, 0.25], ["Rh", "12b", 0.875, 0, 0.25], ["Bi", "16c", 0.0791, 0.0791, 0.0791]], "relaxed_in": "r²SCAN+rVV10", "starting_structure": "a calculated one from the Alexandria database"}, "ground_state": {"method": "r²SCAN+rVV10", "program": "dft", "energy_above_hull_meV_per_atom": 22, "magnetic_order": "none"}, "notes_on_the_results": {"notes": ["On their own k-mesh, these sums have 0.52 states per eV and atom at the Fermi level."]}, "run_times": {"this_property": ["r²SCAN+rVV10 single point with band energies, 5 runs (20 atoms, 5×5×5 k-mesh): from 12 s (bands at 29 k-points) to 7.4 min (bands at 320 k-points) on 16 vCPUs, summing to 11 min.", "BoltzTraP2, band interpolation and Boltzmann transport, 3 runs (20 atoms, 12 bands): from 2 s (16 irreducible k-points) to 4 s (56 irreducible k-points) on 4 vCPUs (AMD EPYC), summing to 9 s.", "Together these used 2.9 vCPU-hours."]}}